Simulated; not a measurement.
{"formula": "Ti2WCu", "space_group": "P4/mmm", "property": "relaxed structure and formation energy", "method": {"name": "r²SCAN", "program": "dft", "known_error": "On alloys and other crystals with few anions or none in our tests, it missed measured formation enthalpies by 0.05 eV per atom and volumes by 1.5% on average. Its competing phases and elements may have used any of our builds. Put on one zero, their energies agreed within 0.13 meV per atom in nine of ten, but about one magnetic run in fifty ended in another state."}, "notes": ["A learned potential took the relaxation's first steps, and DFT finished it. No distortion of lower symmetry was looked for, except any that an order of spins or orbitals brings, so the crystal may be unstable against one.", "The values with spin–orbit coupling rest on a further run, with no atom moved. All the others leave it out.", "The hull is built from a list of measured and predicted phases of these elements, in the same method. Most of those were relaxed by a learned potential and then loosely by DFT, which in a few left the potential's cell as it was.", "In our tests the cohesive energies of 22 transition metals missed by 0.4 eV per atom on average, and a compound carries its elements' errors in proportion.", "The states at the Fermi level are averaged over about 0.1 eV.", "The formation energy is relative to ω-Ti (lower in r²SCAN than its usual form), bcc W and fcc Cu.", "Our list of phases has no other structure of this formula, so none was compared."], "structure": {"cell": {"a": 3.175, "c": 6.02}, "sites": [["Ti", "2g", 0, 0, 0.2464], ["W", "1c", 0.5, 0.5, 0], ["Cu", "1d", 0.5, 0.5, 0.5]], "relaxed_in": "r²SCAN", "before_relaxation": {"source": "a calculated one from the Alexandria database", "space_group": "P4/mmm", "cell": {"a": 3.206, "c": 6.011}, "sites": [["Ti", "2g", 0, 0, 0.2453], ["W", "1c", 0.5, 0.5, 0], ["Cu", "1d", 0.5, 0.5, 0.5]]}}, "values": {"formation_energy_eV_per_atom": -0.048, "energy_above_hull_meV_per_atom": 62, "cohesive_energy_eV_per_atom": 5.36, "band_gap_eV": 0.0, "states_at_fermi_level_per_eV_per_atom": 0.94, "unenhanced_sommerfeld_coefficient_mJ_per_K2_per_mol_of_atoms": 2.21, "density_g_per_cm3": 9.39, "volume_Å3_per_atom": 15.18, "magnetic_order": "none", "list_of_orders": [{"order": "spins opposed in all of the Ti–Ti pairs at 2.97 Å (0.2 μB on Ti)", "energy_meV_per_magnetic_atom": -1.2}, {"order": "no moments", "energy_meV_per_magnetic_atom": 0}], "formation_energy_with_spin_orbit_eV_per_atom": -0.039, "band_gap_with_spin_orbit_eV": 0.0, "states_at_fermi_level_with_spin_orbit_per_eV_per_atom": 0.96, "dimensions_of_bonding": 3, "is_polar": false, "nearest_neighbours_Å": {"Ti–W": 2.69, "Ti–Cu": 2.72}, "neighbours": {"Ti": "4 W at 2.69 Å, 4 Cu at 2.72 Å and 6 Ti (1 at 2.97, 1 at 3.05 and 4 at 3.18 Å)", "W": "8 Ti at 2.69 Å, 2 Cu at 3.01 Å and 4 W at 3.18 Å", "Cu": "8 Ti at 2.72 Å, 2 W at 3.01 Å and 4 Cu at 3.18 Å"}, "lowest_mixture_of_other_formulas": [{"formula": "Ti2Cu", "space_group": "I4/mmm", "share_of_atoms": 0.562, "formation_energy_eV_per_atom": -0.117, "structure_is_from": "the Materials Project"}, {"formula": "TiW4", "space_group": "R-3m", "share_of_atoms": 0.312, "formation_energy_eV_per_atom": -0.085, "structure_is_from": "our own calculations"}, {"formula": "TiCu", "space_group": "P4/nmm", "share_of_atoms": 0.125, "formation_energy_eV_per_atom": -0.143, "structure_is_from": "the Materials Project"}], "energy_above_that_mixture_meV_per_atom": 62}, "notes_on_the_results": {"notes": ["No state is clearly lower than this one, of those found from nine collinear starts. The list's distances and energies, per Ti, are from rougher runs with fewer k-points, on the structure relaxed from parallel spins. With the two compared states relaxed and with the full k-points, the lowest of them lies 0.1 meV per Ti below this state, which is too little to count."]}, "run_times": {"relaxation_and_ground_state": ["The learned potential PET-MAD, first guess at the structure, which DFT may not use (4 atoms): 15 s on 4 vCPUs (AMD EPYC).", "r²SCAN single point, 22 runs: from 5 s (4 atoms, 150 k-points, spin-polarised) to 24 s (8 atoms, 256 k-points, spin-polarised, light settings) on 4 vCPUs, summing to 5.2 min.", "r²SCAN single point (8 atoms, 1,728 k-points, spin-polarised): 56 s on 16 vCPUs (Intel Xeon).", "r²SCAN relaxation (4 atoms, 576 k-points, 5 steps): 8 s on 4 vCPUs (AMD EPYC).", "r²SCAN relaxation, 2 runs (4 atoms, 5 steps): 12 s (3,456 k-points) and 14 s (3,388 k-points) on 16 vCPUs (Intel Xeon).", "r²SCAN single point with band energies (4 atoms, 720 k-points, bands at 325 k-points): 11 s on 4 vCPUs (Intel Xeon).", "r²SCAN single point with density of states (4 atoms, 2,250 k-points): 16 s on 4 vCPUs (Intel Xeon).", "r²SCAN+SOC single point with density of states (4 atoms, 2,250 k-points): 16 s on 16 vCPUs (Intel Xeon).", "Together these used 50 vCPU-minutes."]}}